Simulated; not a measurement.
{"step": "H2* → 2 H*", "covered_by": "H*, 8 in the cell, or 7.9 a nm²", "face": "Rh(111)", "about": "Part of a network of reactions for the thermal atomic layer deposition of Rh on itself. The slab was cut from the crystal at rev-vdW-DF2's lattice (a = 3.811 Å), and is 6.6 Å thick, with its lowest 50% of atoms held. In rev-vdW-DF2's tests of this slab with Cl, CO and an adatom, a finer k-mesh than the energies' moved an energy of adsorption by up to 0.01 eV (0.6%), a wider cell (where the site was the same) by 0.04 eV (2.1%), and more held layers by 0.06 eV (3.0%), where the percentages are of those energies' mean size. The clean slab has no moment in rev-vdW-DF2, but r²SCAN+rVV10 has a magnetic state that is 3 meV an atom lower, which isn't used.", "method": "Plane-wave PAW DFT in our DFT code. rev-vdW-DF2 made the structures and vibrations, from starts that learned potentials proposed, and r²SCAN+rVV10, optB88-vdW and RPBE are single points on those structures. optB88-vdW is close kin to rev-vdW-DF2, so their agreement shows little. RPBE has no dispersion, so it binds large fragments too weakly, to the slab and to each other. A star marks what is adsorbed. Energies are electronic, with no zero-point energy unless they say so. PET-MAD ran with D3 dispersion. The slab is Rh64, with its lowest 32 atoms held, in a cell of 1.01 nm² by 22.5 Å, with a dipole correction. Its k-mesh is 2×2 shifted for structures and 3×3 shifted for energies, which are extrapolated from a Gaussian smearing of 0.2 eV. Each energy had a search for lower electronic states. rev-vdW-DF2's also tested for a magnet, and the other methods have spin only where it found one. In a bond or a structure the slab's atoms are marked (s) and the layer's (l), and z is from the slab's highest atom under the layer alone. Atoms count as bonded within 1.22 times the sum of their covalent radii plus 0.1 Å, and hollows of different stacking aren't told apart. Wavenumbers are with the slab held still, so by the reduced mass the stretch of a bond to one of its atoms is too low, by up to about half where that atom is much the lighter. The layer is held still too, so the stretch of a heavy atom's bond to one of its light atoms can be several times too low. The layer's copies are spectators, and whatever the equation names is added to them. Every structure has that same count, which stay whole on the slab but are arranged anew, and its energy is taken against the layer alone, as its own search arranged it, which needn't be the lowest way. What is added can squeeze the spectators into the rest of a small cell, which can cost more than on a wide face at this coverage. Only a metal atom that is added, bare or in a complex, may bond to spectators, and not if one of its ligands is their like. Any other bond to one counts as another species, and so as another step. Whether such a layer would form, or last at a process's temperature, isn't tested here. Each reactant and product is at its lowest found, in a cell of its own with the whole layer. But H2* was sought by landing the free molecule, so a lower form may lie behind a barrier. A path may pass through such a form, and the values still count from the given one.", "the_layer_alone_in_rev-vdW-DF2": {"copies_by_their_bonds": {"H to 3 Rh": 8}}, "search": "The learned potential PET-MAD began 18 scans and 40 guesses with the bonds half made, tried tops in 64 further arrangements of the spectators, and refined the lowest. DFT tried 3 of its lowest paths, and a lower one may exist. Moves between sites, of the spectators too, are taken to be faster than the step.", "known_errors": ["Against 15 barriers of small molecules on Ru, Rh, Ir and NiAl, derived from measurements (three are those of functionals that match molecular beams, one of them RPBE), the mean absolute error was 0.41 eV (46% of the mean size) in rev-vdW-DF2, 0.50 (55%) in r²SCAN+rVV10, 0.35 (39%) in optB88-vdW and 0.16 (18%) in RPBE. On average rev-vdW-DF2 put the 7 from the gas 0.56 eV (77%) too low, the 5 splittings on the surface 0.29 eV (31%) too low and the 3 recombinations 0.28 eV (22%) too high. In rev-vdW-DF2, 29 differences between them of over 0.2 eV (0.87 on average) were 58% off, and 86% had the right sign. So rev-vdW-DF2 missed our pass mark (0.2 eV and 25%, with differences under 50% off and 85% right in sign). RPBE met it. Trends between faces are barely tested. No measured case had a halogen, a precursor or a large ligand, or was on Mo or a silicide.", "That check is of clean faces. Among spectators only two values were checked, water's binding among O on Ru and CO's barrier to burning among O on Rh (with 0.44 of a layer, against the measured 0.5), and the mean absolute error was 0.18 eV (20% of the mean size) in rev-vdW-DF2, 0.33 (37%) in r²SCAN+rVV10, 0.18 (21%) in optB88-vdW and 0.27 (30%) in RPBE. These are too few for a pass.", "A lower arrangement may exist. A fragment that is no step's reactant has seldom had such a start.", "Of 161 random states and tops on covered faces, a search twice as long from another seed found one lower by over 0.1 eV for 29 (18%), by 1.12 eV at most, and only a higher one for 25. It found one for 1 of the 2 that had none.", "In 14 random cases with no spin in the narrower cells, VASP's r²SCAN+rVV10 gave the saddles' heights over their two ends within 0.008 eV of this program's on average (1.0% of their mean size), and 0.04 eV at worst."], "outcome": "The top is a saddle that was converged on DFT's forces, with a negative curvature along its mode. DFT relaxations from its two sides gave the structures before and after it. Those could stop at 0.05 eV/Å, so either may be a shelf and no true minimum.", "top_above_the_reactants_eV": {"covered": {"rev-vdW-DF2": 0.02, "r²SCAN+rVV10": 0.0, "optB88-vdW": 0.03, "RPBE": 0.02, "range": "0.03 eV, of values near zero (0.03 eV without RPBE)"}, "clean": {"rev-vdW-DF2": 0.02, "r²SCAN+rVV10": 0.01, "optB88-vdW": 0.04, "RPBE": 0.03}}, "top_above_the_free_molecule_eV": {"covered": {"rev-vdW-DF2": -0.38, "r²SCAN+rVV10": -0.57, "optB88-vdW": -0.27, "RPBE": -0.1, "range": "0.47 eV, 142% of their mean size (0.30 eV without RPBE)", "signs": "agree"}, "clean": {"rev-vdW-DF2": -0.45, "r²SCAN+rVV10": -0.64, "optB88-vdW": -0.35, "RPBE": -0.19}}, "top_above_the_products_eV": {"covered": {"rev-vdW-DF2": 0.56, "r²SCAN+rVV10": 0.56, "optB88-vdW": 0.52, "RPBE": 0.54, "range": "0.04 eV, 7% of their mean size (0.04 eV without RPBE)"}, "clean": {"rev-vdW-DF2": 0.59, "r²SCAN+rVV10": 0.63, "optB88-vdW": 0.57, "RPBE": 0.55}}, "reaction_energy_eV": {"covered": {"rev-vdW-DF2": -0.54, "r²SCAN+rVV10": -0.55, "optB88-vdW": -0.48, "RPBE": -0.51, "range": "0.07 eV, 13% of their mean size (0.07 eV without RPBE)", "signs": "agree"}, "clean": {"rev-vdW-DF2": -0.57, "r²SCAN+rVV10": -0.62, "optB88-vdW": -0.53, "RPBE": -0.53}}, "rise_of_the_top_from_the_clean_face_eV": {"rev-vdW-DF2": 0.07, "r²SCAN+rVV10": 0.07, "optB88-vdW": 0.08, "RPBE": 0.1, "range": "0.03 eV, of values near zero (0.01 eV without RPBE)", "signs": "agree"}, "entrance": "PET-MAD pressed the molecule through the layer onto the slab and lifted it off in several ways, and DFT relaxed only the highest point of the lowest one or two, with the height of its centre held and springs that keep its bonds from stretching far, which can raise it. A point whose layer then moved by over 0.8 Å is passed over, so the easiest way in may be lower. It lay 3.3 Å from the slab, and at -0.03 eV against the free molecule in rev-vdW-DF2. So no clear barrier over the gas was seen, but the potential may hide one further in.", "rates": {"about": "By transition-state theory, at kT/h over the highest in free energy of the top and the two sides, with no tunnelling, diffusion or count of equivalent paths. Where two fragments meet, a constant is per site, and is to be multiplied by both coverages. The adsorbate's atoms vibrate harmonically on a rigid slab, with imaginary modes and those under 50 cm⁻¹ raised to that, which understates the entropy of what is loosely bound. They leave out the layer's own vibrations and the entropy of its arrangements.", "°C": [200, 300, 400], "forward": "In every method its free energy only falls, so it's at the theory's ceiling of kT/h, about 1e13 per s.", "backward": {"rev-vdW-DF2_zero_point_change_to_the_top_eV": -0.02, "rev-vdW-DF2_prefactor_over_the_top_at_300_°C_per_s": "5.4e+13", "log10_rate_constant_per_s": {"rev-vdW-DF2": [7.4, 8.7, 9.5], "r²SCAN+rVV10": [7.3, 8.5, 9.4], "optB88-vdW": [8.1, 9.2, 10.0], "RPBE": [7.7, 8.9, 9.7], "range": [0.8, 0.7, 0.6], "range_without_RPBE": [0.8, 0.7, 0.6]}}, "from_the_gas": {"about": "Of an ideal gas that is trapped at every collision, and then either leaves or takes this step, on 15 sites a nm². It assumes a free way to where the path begins, which may be a ready hole in the layer, so the real chance may be orders of magnitude lower.", "collisions_per_site_and_s_at_10_Pa": [57000.0, 52000.0, 48000.0], "log10_chance_per_collision_if_the_way_in_is_free": {"rev-vdW-DF2": [0.0, 0.0, 0.0], "r²SCAN+rVV10": [0.0, 0.0, 0.0], "optB88-vdW": [0.0, 0.0, 0.0], "RPBE": [-0.6, -0.6, -0.6], "range": [0.6, 0.6, 0.6], "range_without_RPBE": [0.0, 0.0, 0.0]}}}, "in_rev-vdW-DF2": {"apart": {"H2*": "H to 1 Rh (×2)", "H*": "H to 3 Rh"}, "along_the_path": {"before": {"eV_against_the_top_on_the_structures_mesh": -0.04, "parting_H1–H2_Å": 0.92, "bonded": "H to 1 Rh (×2)"}, "top": {"eV_against_the_top_on_the_structures_mesh": 0.0, "parting_H1–H2_Å": 1.17, "bonded": "H to 1 Rh (×2)"}, "after": {"eV_against_the_top_on_the_structures_mesh": -0.62, "parting_H1–H2_Å": 2.71, "bonded": "H to 3 Rh (×2)"}}, "at_the_top": {"bonds_to_the_slab_Å": {"H1–Rh(s)": [1.62], "H2–Rh(s)": [1.6]}, "bader_charge_e": 0.01, "bader_charges_e": {"H1": 0.01, "H2": 0.0}, "work_function_eV": {"the_layer_alone": 5.46, "with_it": 5.32}, "wavenumbers_cm-1": "712i 185 216 324 1905 1976", "to_the_nearest_spectators_Å": ["H1–H(l) 2.81", "H2–H(l) 2.84", "H1–H(l) 2.87"], "structure_Å": "H1 0.00 0.00 1.49; H2 0.99 0.60 1.65; Rh(s) 0.71 0.36 0.09; H(l) -1.99 1.91 0.96; H(l) 3.41 1.91 0.96; H(l) 0.72 -2.73 0.96"}}, "doubts": ["Some of these results are doubtful; see the notes after them."], "notes_on_the_results": {"doubts": ["On PET-MAD 30 of 40 starts of H2* on the clean face broke up, so it may split as it lands. Its state is only the lowest that stayed whole."]}, "run_times": ["a search for a fragment's layers with the learned potential PET-MAD (88 atoms): 686 s on 16 vCPUs (AMD EPYC).", "anneals by molecular dynamics, and relaxations with a learned potential, and not DFT (72 atoms): 134 s on one shared H100.", "relaxations with a learned potential, and not DFT (72 atoms): 1 s on one shared H100.", "rev-vdW-DF2 relaxation of a slab in our DFT code, 4 runs (72 atoms): 29 to 32 s each on 16 vCPUs (AMD EPYC).", "rev-vdW-DF2 single point on a slab in our DFT code, with a search for lower electronic states, 3 runs (72 to 74 atoms): 29 to 340 s each on 16 vCPUs (AMD EPYC, Intel Xeon).", "a search for a fragment's poses with the learned potential PET-MAD (66 atoms): 152 s on 16 vCPUs (AMD EPYC).", "a search for a step's saddles with the learned potential PET-MAD, 2 runs (66 to 74 atoms): 531 to 636 s each on 16 vCPUs (AMD EPYC).", "a search for a fragment's poses among spectators with the learned potential PET-MAD (74 atoms): 228 s on 16 vCPUs (AMD EPYC).", "rev-vdW-DF2 search for a saddle and its ends in our DFT code, with the learned potential PET-MAD choosing the steps (74 atoms): 449 s on 16 vCPUs (AMD EPYC).", "r²SCAN+rVV10 single point on a slab in our DFT code, with a search for lower electronic states, 2 runs (72 to 74 atoms): 121 to 137 s each on 16 vCPUs (AMD EPYC).", "optB88-vdW single point on a slab in our DFT code, with a search for lower electronic states, 2 runs (72 to 74 atoms): 42 to 56 s each on 16 vCPUs (AMD EPYC).", "RPBE single point on a slab in our DFT code, with a search for lower electronic states, 2 runs (72 to 74 atoms): 30 to 37 s each on 16 vCPUs (AMD EPYC).", "rev-vdW-DF2 force constants of an adsorbate by finite differences in our DFT code (74 atoms): 124 s on 16 vCPUs (AMD EPYC)."]}